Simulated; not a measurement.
{"fragment": "Al(CH3)", "formula": "AlCH3", "face": "NiAl(100)", "about": "Part of a network of reactions for the thermal atomic layer deposition of NiAl on itself. The slab was cut from the crystal at rev-vdW-DF2's lattice (a = 2.881 Å), and is 8.6 Å thick, with its lowest 57% of atoms held and Al outermost. In rev-vdW-DF2 its surface energy is 26% above that of the lowest face that was tried, (110), at chemical potentials midway between those of the film's equilibria with its two neighbouring solids. In rev-vdW-DF2's tests of this slab with Cl, CO and an adatom, a finer k-mesh than the energies' moved an energy of adsorption by up to 0.02 eV (1.4%), a wider cell (where the site was the same) by 0.007 eV (0.4%), and more held layers by 0.03 eV (1.9%), where the percentages are of those energies' mean size.", "method": "Plane-wave PAW DFT. rev-vdW-DF2 made the structures and vibrations, from starts that learned potentials proposed, and r²SCAN+rVV10, optB88-vdW and RPBE are single points on those structures. optB88-vdW is close kin to rev-vdW-DF2, so their agreement shows little, and RPBE has no dispersion, so it binds large fragments too weakly. A star marks what is adsorbed. Each fragment is alone in its cell on a clean face, where a film that grows is crowded and rough. Energies are electronic, with no zero-point energy unless they say so. The slab is Al48Ni36, with its lowest 48 atoms held, in a cell of 1.00 nm² by 25 Å, with a dipole correction. Its k-mesh is 2×2 shifted for structures and 3×3 shifted for energies, which are extrapolated from a Gaussian smearing of 0.2 eV. Each energy had a search for lower electronic states. rev-vdW-DF2's also tested for a magnet, and the other methods have spin only where it found one. Free molecules and solids were relaxed in rev-vdW-DF2 too, in cells and meshes of their own, and each method has one cutoff for them and the slab. Atoms count as bonded within 1.22 times the sum of their covalent radii plus 0.1 Å, and hollows of different stacking aren't told apart. Wavenumbers are with the slab held still, so by the reduced mass the stretch of a bond to one of its atoms is too low, by up to about half where that atom is much the lighter.", "search": "The learned potential PET-MAD relaxed 40 starts, which were made by docking it at random sites. It then tried 16 changes to the lowest. Another learned potential relaxed 96 more starts. DFT relaxed 2 of the proposed structures.", "known_errors": ["Against 9 binding energies of H, O and small molecules on Ru, Rh and Ir, derived from measurements, the mean absolute error was 0.33 eV (29% of the mean size) in rev-vdW-DF2, 0.49 (43%) in r²SCAN+rVV10, 0.33 (29%) in optB88-vdW and 0.29 (25%) in RPBE. In rev-vdW-DF2, all of them were too strong. RPBE's error is mostly that of NH₃ and two alkanes, which it binds too weakly or not at all. In rev-vdW-DF2, 7 differences between them of over 0.2 eV (0.61 on average) were 25% off, and 100% had the right sign. So rev-vdW-DF2 missed our pass mark (0.2 eV and 25%, with differences under 50% off and 85% right in sign). Trends between faces are barely tested. No measured case had a halogen, a precursor or a large ligand, or was on Mo or a compound.", "In all 26 whole reactions that were checked against tabulated enthalpies (of metal halides, carbonyls and RuO₄), all four methods put the way from the gaseous precursor to the film too far uphill, by a mean 1.6 to 1.9 eV a molecule (47% to 57% of the mean size). Their spread doesn't show this error, and how it's shared among the steps is unknown.", "A random 75 early fragments were searched again, about three times as hard and from another seed. In rev-vdW-DF2 that found a state over 0.1 eV lower (3% of a mean formation energy) in 6 of them, by at most 0.8 eV. The larger ones among them had had about 50 to 65 starts on PET-MAD, where later ones have 112."], "formation_energy_eV": {"reaction": "Al(solid) + CH4(g) → Al(CH3)* + 0.5 H2(g)", "rev-vdW-DF2": -0.55, "r²SCAN+rVV10": -0.5, "optB88-vdW": -0.69, "RPBE": -0.44, "range": "0.25 eV, 46% of their mean size (0.19 eV without RPBE)", "signs": "agree"}, "in_rev-vdW-DF2": {"bonded": "Al to 4 Al", "bonds_to_the_slab_Å": {"Al1–Al(s)": [2.69, 2.69, 2.69, 2.69]}, "own_bonds_Å": {"Al1–C2": 1.98, "C2–H3": 1.1, "C2–H4": 1.1, "C2–H5": 1.1}, "bader_charge_e": 0.27, "bader_charges_e": {"Al1": 0.97, "C2": -0.71, "H3": 0.0, "H4": 0.0, "H5": 0.0}, "work_function_eV": {"clean": 4.22, "with_it": 4.42}, "largest_move_of_a_slab_atom_Å": 0.23, "wavenumbers_cm-1": "31i 64 74 171 173 208 613 631 632 1156 1397 1398 2934 3015 3015", "poses_and_their_eV_above_it_on_the_structures_mesh": [["Al to 4 Al", 0.0], ["Al to 4 Al; C to 1 Al", 0.67]], "structure_Å": "Al1 0.00 0.00 1.93; C2 0.00 0.01 3.91; H3 -1.02 0.20 4.29; H4 0.67 0.79 4.30; H5 0.34 -0.96 4.30; Al(s) -0.39 1.92 0.09; Al(s) 1.92 0.38 0.09; Al(s) -1.92 -0.38 0.09; Al(s) 0.39 -1.92 0.09"}, "run_times": ["a search for a fragment's poses with the learned potential PET-MAD (89 atoms): 158 s on 16 vCPUs (AMD EPYC).", "relaxations with a learned potential, and not DFT (89 atoms): 16 s on one shared H100.", "rev-vdW-DF2 relaxation of a slab, 3 runs (84 to 89 atoms): 53 to 115 s each on 16 vCPUs (AMD EPYC, Intel Xeon).", "rev-vdW-DF2 single point on a slab, with a search for lower electronic states, 3 runs (84 to 89 atoms): 25 to 873 s each on 16 vCPUs (AMD EPYC, Intel Xeon).", "r²SCAN+rVV10 single point on a slab, with a search for lower electronic states, 2 runs (84 to 89 atoms): 129 to 214 s each on 16 vCPUs (AMD EPYC, Intel Xeon).", "optB88-vdW single point on a slab, with a search for lower electronic states, 2 runs (84 to 89 atoms): 37 to 118 s each on 16 vCPUs (AMD EPYC, Intel Xeon).", "RPBE single point on a slab, with a search for lower electronic states, 2 runs (84 to 89 atoms): 36 to 58 s each on 16 vCPUs (AMD EPYC, Intel Xeon).", "rev-vdW-DF2 force constants of an adsorbate by finite differences in the DFT code (89 atoms): 722 s on 16 vCPUs (Intel Xeon)."]}